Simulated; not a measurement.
{"formula": "Ti4NbN5", "space_group": "C2/m", "property": "orbital make-up of the electronic states", "method": {"name": "r²SCAN, with Löwdin's projections of the states", "program": "our DFT code", "known_error": "In our tests on 61 crystals, our DFT code and VASP agreed within 0.05 eV on a centre and 1 point on a share nine times in ten, but another choice of orbitals often changes a share by 10 to 60% of itself, and typically moves a centre by 0.1 eV, or by 0.3 for an early metal's d and 0.7 for a metal's p."}, "notes": ["Our DFT code projects the states on free atoms' orbitals, made orthogonal by Löwdin's method, and our own script averages over energy, so counts and shares are approximate.", "A shell's centre is the mean energy of the middle 80% of its filled states, over all its element's atoms, and its marks are the means around their 10% and 90% points. Its count includes its share of the bonds, so a formally empty shell has one too.", "What a shell has below the lowest energy that is counted, as in the 2s bands of N, O and F, is left out, so its count can be short.", "Energies are from the Fermi level, and states are counted down to −12 eV. A shell may have gaps between its marks, so its centre is a mean and needn't be a level. Weight in a distant band can pull a mark far out, and the centre too.", "Densities of states are of both spins, and are converged to about 5%, except beside narrow peaks and in dips. Those at the Fermi level are averaged over about 0.1 eV, so beside a steep edge they take in its tail.", "The rest of the states lies in shells that aren't named, such as most elements' outer s, or in no orbital, as between the atoms. Most metals' empty p shells aren't projected on, so their neighbours' counts and shares take in part of that weight."], "structure": {"cell": {"a": 10.027, "b": 3.013, "c": 7.416, "beta": 119.63}, "sites": [["Ti", "4i", 0.2017, 0, 0.7991], ["Ti", "4i", 0.3998, 0, 0.5993], ["Nb", "2a", 0, 0, 0], ["N", "2c", 0, 0, 0.5], ["N", "4i", 0.2037, 0, 0.3063], ["N", "4i", 0.3955, 0, 0.1059]], "relaxed_in": "r²SCAN", "starting_structure": "a calculated one from the Alexandria database"}, "values": {"filled_shells": {"Ti 3d": {"electrons_per_atom": 2.5, "centre_eV": -4.1, "lower_mark_eV": -6.9, "upper_mark_eV": -0.4}, "Nb 4d": {"electrons_per_atom": 3.5, "centre_eV": -4.38, "lower_mark_eV": -7.5, "upper_mark_eV": -0.5}, "N 2p": {"electrons_per_atom": 4.2, "centre_eV": -5.7, "lower_mark_eV": -7.4, "upper_mark_eV": -3.6}}, "states_at_the_fermi_level_per_eV_per_atom": 0.41, "mean_states_per_eV_per_atom_in_ranges_from_the_fermi_level": {"−1.5 to 0 eV": 0.3, "−0.3 to 0 eV": 0.4, "0 to 0.3 eV": 0.44, "0 to 1.5 eV": 0.68}, "shares_at_the_fermi_level_percent": {"Ti 3d": 67, "Nb 4d": 16, "N 2p": 14, "the rest": 2}, "states_at_the_fermi_level_per_eV_per_atom_of_its_element": {"Ti 3d": 0.7, "Nb 4d": 0.67, "N 2p": 0.11}}, "ground_state": {"method": "r²SCAN", "program": "our DFT code", "energy_above_hull_meV_per_atom": 42, "magnetic_order": "none"}, "notes_on_the_results": {"notes": ["Within 1.5 eV of the Fermi level the density of states, per eV and atom and averaged over about 0.1 eV, is highest (1.25) at the upper end of that range. Within 1.5 eV of the Fermi level it is lowest (0.18) at the lower end of that range."]}, "run_times": {"this_property": ["Our DFT code, r²SCAN single point with density of states (10 atoms, 13×13×13 k-mesh, 24×24×24 k-mesh for the density of states): 87 s on 16 vCPUs (AMD EPYC)."]}}